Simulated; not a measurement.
{"formula": "LaCeH2Br4", "space_group": "P-6m2", "property": "magnetic ground state among collinear orders", "method": {"name": "r²SCAN+rVV10", "program": "dft", "known_error": "On compounds of Ce, Yb and the actinides in our tests, it told rightly whether a magnet has a net moment or is an antiferromagnet in 29 of 41, and gave moments to 30 of 43 that have no magnetic order. Its competing phases and elements may have used any of our builds. Put on one zero, their energies agreed within 0.13 meV per atom in nine of ten, but about one magnetic run in fifty ended in another state."}, "notes": ["The moments are spins alone, and a site's is that within a sphere whose radius is about 0.4 of its atom's shortest bond.", "r²SCAN leaves the 4f electron of trivalent Ce at the Fermi level, which can make an insulator a metal. A partly filled 4f shell has several states in r²SCAN, and a calculation can end in one that is up to 0.1 eV per atom above the lowest.", "The moment on Ce is the spin alone, without the orbital moment, which opposes the spin and is usually larger."], "caution": "Some of these results are doubtful; see the notes after them.", "values": {"magnetic_order": "antiferromagnetic", "kind_of_order_is_decided_in_this_method": false, "net_moment_μB_per_formula_unit": 0.0, "site_moments_μB": {"Ce": [0.93, -0.93]}, "list_of_orders": [{"order": "the ground state's order (spins opposed in 2/3 of the Ce–Ce pairs at 4.06 Å, 1/3 at 7.03 Å and all at 13.98 Å)", "energy_meV_per_magnetic_atom": -137}, {"order": "spins opposed in 2/3 of the Ce–Ce pairs at 4.06 Å, 2/3 at 7.03 Å and all at 13.98 Å", "energy_meV_per_magnetic_atom": -3.5}, {"order": "spins opposed in 2/3 of the Ce–Ce pairs at 4.06 Å, 2/3 at 7.03 Å and none at 13.98 Å", "energy_meV_per_magnetic_atom": -3.5}, {"order": "spins opposed in none of the Ce–Ce pairs at 4.06 Å, none at 7.03 Å and all at 13.98 Å", "energy_meV_per_magnetic_atom": 0.0}, {"order": "parallel spins", "energy_meV_per_magnetic_atom": 0}]}, "structure": {"cell": {"a": 4.065, "c": 13.958}, "sites": [["La", "1a", 0, 0, 0], ["Ce", "1b", 0, 0, 0.5], ["H", "1c", "1/3", "2/3", 0], ["H", "1f", "2/3", "1/3", 0.5], ["Br", "2h", "1/3", "2/3", 0.3618], ["Br", "2i", "2/3", "1/3", 0.1406]], "relaxed_in": "r²SCAN+rVV10", "starting_structure": "a calculated one from the Open Quantum Materials Database"}, "ground_state": {"method": "r²SCAN+rVV10", "program": "dft", "energy_above_hull_meV_per_atom": 1}, "notes_on_the_results": {"notes": ["By their coarse meshes of k-points, the list's energies can be several meV off.", "The magnetic order is undecided, since the states that were compared may fill their orbitals differently. The values are for the one that ends lowest. Spins are opposed in 2/3 of the Ce–Ce pairs at 4.07 Å.", "This is the lowest state found from six collinear starts. The list's distances and energies, per Ce, are from rougher runs with fewer k-points, on the structure relaxed from parallel spins. With the two compared states relaxed and with the full k-points, this state lies 139 meV per Ce below parallel spins. The list leaves out the state without moments, which lies at +495.", "In our runs on such 4f spins, the parallel order and the best opposed one mostly lie within a few meV, so a difference this large probably comes from another filling of the 4f orbitals. So the order is in doubt.", "Beside the open 4f shell of trivalent Ce, the gap in r²SCAN+rVV10 usually opens at the 4f levels, and one of this size was typically a third of HSE06's in our tests."]}}